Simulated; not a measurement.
{"formula": "PrMgSn", "space_group": "Pnma", "property": "phonon-limited electrical resistivity", "method": {"name": "An attempt at harmonic phonons and their coupling to the electrons by linear response in r²SCAN, without spin–orbit coupling, and then at the Boltzmann equation, whose result our own script scales to the converged plasma energy", "program": "our DFT code", "known_error": "In our tests it gave 0.35 to 1.6 times the measured resistivities of 37 compounds, and typically 0.85 times, but no crystal in those tests has 4f moments."}, "notes": ["Our DFT code relaxed the crystal again in r²SCAN, where its volume is the same. Linear response gave its harmonic phonons and their coupling to the electrons, on a mesh that stands for a supercell 12 Å wide. The electrons' smearing of 0.4 eV, with which the phonons were calculated, can hide a weak charge-density wave. For the sums over the Fermi surface, the phonons and their coupling were interpolated onto a much denser mesh.", "The 4f moments of Pr, which would scatter the carriers too, are left out.", "The remaining notes are on the crystal's structure and ground state.", "A real form can lie above another if it is made at high pressure or temperature. DFT can also misrank two forms, as r²SCAN puts rutile above anatase, and hcp Co above bcc.", "Pr is calculated as trivalent, with its 4f electrons held in the core, so their moment and levels are left out. Its PAW file is pslibrary's, regenerated with an added f projector that was set by agreement with VASP.", "The ground state's values with spin–orbit coupling are our DFT code's without it, plus the changes that VASP finds in r²SCAN, since our DFT code can't add it with our PAW files that hold 4f electrons in the core.", "r²SCAN can give a metal moments that are too large, or that the real one lacks, and can choose the wrong order."], "caution": "Some of these results are doubtful; see the notes after them.", "values": {"resistivity_300K_microohm_cm": null}, "structure": {"cell": {"a": 7.833, "b": 4.631, "c": 9.085}, "sites": [["Pr", "4c", 0.0197, 0.25, 0.178], ["Mg", "4c", 0.1526, 0.25, 0.5656], ["Sn", "4c", 0.2746, 0.25, 0.8832]], "relaxed_in": "r²SCAN", "starting_structure": "a calculated one from the Materials Project"}, "ground_state": {"method": "r²SCAN", "program": "our DFT code", "energy_above_hull_meV_per_atom": 22, "magnetic_order_without_4f_moments": "ferromagnetic"}, "notes_on_the_results": {"notes": ["No value is given. The ground state has moments, which a run in PBEsol didn't keep, and this calculation is of the crystal without them.", "The run's numbers follow all the same. They may be far off.", "By the Boltzmann equation, phonons give a perfect crystal 99.0 μΩ cm at 300 K, as the inverse of its mean conductivity. It is 97.7 along a, 82.9 along b and 125 along c.", "Carriers, in r²SCAN: a plasma energy of 2.22 eV, 0.74 states per eV per atom at the Fermi level, and a root mean square speed of 0.26 × 10⁶ m/s. The plasma energy is a root mean square over directions. It is 2.23 along a, 2.40 along b and 1.99 along c. The density of states is averaged over much less than 0.1 eV, and a mean over that range differs from it.", "Scattering: λ = 0.40, and λ_tr = 0.43 with each collision counted by how much it turns the current. Half of λ_tr comes from phonons under 11.2 meV. The lifetime, by Drude's formula, is 10.1 fs.", "In μΩ cm, the resistivity is 1207 λ_tr over the square of the plasma energy in eV, times 0.97 for how fully 300 K excites the phonons, and times 0.96 for the rest: the current favours the states that scatter least, and the bands change within kT of the Fermi level. With only the temperature and the phonons' excitation changed, as in Ziman's formula, it rises by 0.351% per K at 300 K, and falls to 18.8 μΩ cm at 77 K, where that formula errs high. Half of the resistivity at 77 K comes from phonons under 10.5 meV.", "The mean free path, weighted by the current, is 3.49 nm. A square wire 8 nm wide along b, the best of three directions at right angles, would have 108 μΩ cm, if its walls scatter every electron diffusely. Wires in other directions may differ: in our two tests on cubic metals, they gave up to 7% more in NiAl, and about twice as much in ReO₃.", "By Drude's formula, the resistivity is scaled from the plasma energy on the Fermi surface's mesh to the converged one. The mean free path isn't scaled, and its change with the mesh isn't given. With an eighth of the points on the mesh for the Fermi surface, the resistivity comes out within 1%, and the wire's differs by under 1%. The full mesh's density of states is within 3% of the converged one. The phonons' own mesh wasn't refined. At q = (0, 0, 0.5), q = (0, 0.5, 0.5), q = (0.5, 0, 0), q = (0.5, 0, 0.5), q = (0.5, 0.5, 0) and q = (0.5, 0.5, 0.5) in the reciprocal axes of the cell that is given, where a distortion would double the primitive cell, the phonons are merely interpolated, so an instability there could be missed.", "The remaining notes are on the crystal's structure and ground state.", "The crystal lies 22 meV per atom above another structure of this formula, one from the Materials Project in space group I4/mmm."]}, "run_times": {"this_property": ["Our DFT code, r²SCAN single point (12 atoms, 45 k-points): 10 s on 4 vCPUs (Intel Xeon).", "Our DFT code, r²SCAN single point (12 atoms, 280 k-points): 14 s on 16 vCPUs (Intel Xeon).", "Our DFT code, r²SCAN relaxation (12 atoms, 112 k-points, 6 steps): 22 s on 16 vCPUs (Intel Xeon).", "Our DFT code, r²SCAN DFPT electron–phonon coupling with its ground state, Boltzmann resistivity and Eliashberg equations (12 atoms, 108 k-points, 4-point q-mesh, 2,048-point fine k- and q-mesh): 73 min on 60 vCPUs (AMD EPYC).", "Together these used 73 vCPU-hours."]}}